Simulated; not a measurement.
{"formula": "AlBr3", "space_group": "P2_1/c", "property": "relaxed structure and ground state", "method": {"name": "HSEsol", "program": "dft", "in_general": "The crystal is relaxed with density functional theory in a plane-wave PAW code, using HSEsol, a hybrid of PBEsol with a quarter of exact exchange at short range, with spin. DFT starts from a learned potential's guess (PET-MAD or PET-OMat) where that lies near the starting structure, and from the starting structure too where the guess goes far. A few collinear magnetic orders are tried wherever a moment survives, and the relaxation keeps the starting symmetry unless such an order lowers it. All this is at 0 K, for perfectly ordered crystals, without zero-point energy, spin–orbit coupling, a Hubbard U or long-range dispersion forces. Here r²SCAN relaxes each crystal first and searches its magnetic orders. HSEsol then relaxes it again on a coarser k-mesh, and its energy is corrected to the usual mesh by the change that r²SCAN shows between the two. In HSE06, where we tested it, that leaves an error of about 2 meV per atom in an insulator, and up to 20 in a metal. Where both functionals give a crystal no moments and a gap of over 0.15 eV, and r²SCAN shows that the coarser mesh displaces its structure, that is corrected in the same way.", "caveats": ["HSEsol keeps HSE06's screening length, which HSE06's authors chose partly by its agreement with 13 solids' measured band gaps, and this crystal may have been among them."]}, "structure": {"cell": {"a": 7.323, "b": 10.192, "c": 8.617, "beta": 94.54}, "sites": [["Al", "4e", 0.1972, 0.0703, 0.0581], ["Br", "4e", 0.0942, 0.5531, 0.33], ["Br", "4e", 0.2443, 0.2199, 0.4968], ["Br", "4e", 0.4045, 0.5452, 0.7059]], "relaxed_in": "HSEsol", "starting_structure": "a measured one from the Crystallography Open Database", "before_relaxation": {"space_group": "P2_1/c", "cell": {"a": 7.525, "b": 7.095, "c": 10.301, "beta": 96.45}, "sites": [["Al", "4e", 0.1975, 0.0918, 0.0508], ["Br", "4e", 0.0815, 0.5686, 0.3537], ["Br", "4e", 0.2499, 0.1075, 0.5096], ["Br", "4e", 0.4007, 0.5847, 0.6676]]}}, "values": {"volume_Å3_per_atom": 40.07, "density_g_per_cm3": 2.76, "formation_energy_eV_per_atom": -1.223, "band_gap_eV": 5.46, "least_direct_gap_eV": 5.47, "magnetic_order": "none"}, "measured": ["The calculation began from the structure of COD 1557154 (Acta Chemica Scandinavica, 1997, doi:10.3891/acta.chem.scand.51-0442)."], "notes_on_the_results": {"notes": ["Relaxed AlBr₃: space group P2_1/c, 16 atoms in the primitive cell, 40.07 Å³ per atom, 2.76 g/cm³", "Neighbours: Al has 4 Br (2 at 2.24, 1 at 2.40 and 1 at 2.42 Å) [AlBr₄ tetrahedron, angles 93 to 122°]. Br1 has 2 Al at 2.40 and 2.42 Å (87° apart). Br2 has 1 Al at 2.24 Å. Br3 has 1 Al at 2.24 Å. The shortest Al–Al distance is 3.31 Å.", "The strongest bonds, judged by their lengths, form separate Al₂Br₆ groups, and the shortest contact between those is Br–Br at 3.84 Å.", "Formation energy: −1.223 eV per atom, from fcc Al (space group Fm-3m) and solid Br₂ (space group Cmce).", "Magnetism: no moments.", "r²SCAN had relaxed the crystal to 35.51 Å³ per atom.", "Band gap (HSEsol): 5.46 eV, indirect, from a point near k = (0.38, 0, 0.22) to Γ. The least direct gap is 5.47 eV, at Γ. On this structure r²SCAN's gap is 5.00 eV, and its least direct gap is 5.02 eV. Here k is in the reciprocal axes of the conventional cell."]}, "run_times": {"this_calculation": ["r²SCAN single point, 2 runs (16 atoms): 8 s (6 k-points) and 16 s (18 k-points, spin-polarised) on 4 vCPUs (Intel Xeon).", "r²SCAN single point (16 atoms, 60 k-points): 6 s on 16 vCPUs (AMD EPYC).", "r²SCAN relaxation, 2 runs (16 atoms): 6 s (75 k-points, 2 steps) and 8 s (18 k-points, 7 steps) on 16 vCPUs (Intel Xeon).", "HSEsol relaxation, 2 runs (16 atoms): 92 s (6 k-points, 2 steps) and 26 min (8 k-points, 36 steps) on 16 vCPUs.", "r²SCAN single point with band energies (16 atoms, 16 k-points, bands at 69 k-points): 9 s on 16 vCPUs (AMD EPYC).", "r²SCAN single point with band energies, 2 runs (16 atoms, 16 k-points): 12 s (bands at 10 k-points) and 15 s (bands at 15 k-points) on 4 vCPUs (Intel Xeon).", "HSEsol single point with band energies (16 atoms, 12 k-points, bands at 1 k-point): 71 s on 16 vCPUs (AMD EPYC).", "Together these used 7.7 vCPU-hours."]}}